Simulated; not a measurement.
{"formula": "TaV4Sb4", "space_group": "I4/m", "property": "magnetocrystalline anisotropy and orbital moments", "method": {"name": "r²SCAN with spin–orbit coupling, in the projected form, by second variation, summed by tetrahedra, without the spins' canting", "program": "dft", "known_error": "On 20 ferromagnetic metals in our tests, given their measured structures and orders, it had the measured easy direction for 16 and the anisotropy constant within a factor of two for 10, but another order can reverse its sign. r²SCAN has no unique form for spins that can tilt. On 60 random magnets with small cells, in the DFT code but with smearing, older PAW data and coarser k-meshes, the spin–orbit part in its multicollinear form, which we trust less, differed from the projected form's by a median of 21%, and had the other sign for 6."}, "notes": ["With so heavy an element, second variation can be a third off a self-consistent result.", "The anisotropy is for 0 K, and includes the dipolar energy. We haven't tested the orbital moments against measurements.", "The remaining notes are on the crystal's structure and ground state.", "r²SCAN can give a metal moments that are too large, or that the real one lacks, and can choose the wrong order."], "caution": "The crystal's structure or ground state is in some doubt; see the notes after the results.", "values": {"anisotropy_constant_MJ_per_m3": 1.67, "anisotropy_energy_meV_per_magnetic_atom": 0.47, "easy_axis": "[0.16 1 0]", "hard_axis": "[1 −0.16 0]", "direction_is_clear_of_the_k_point_error": true, "orbital_moments_μB": {"spins along [0.16 1 0]": {"V": -0.041}, "spins along c": {"V": -0.036}}}, "structure": {"cell": {"a": 10.153, "c": 3.483}, "sites": [["Ta", "2a", 0, 0, 0], ["V", "8h", 0.3134, 0.3863, 0], ["Sb", "8h", 0.066, 0.2854, 0]], "relaxed_in": "r²SCAN", "starting_structure": "a calculated one, made by putting other elements into a structure from the Materials Project or the Crystallography Open Database and relaxing it with the learned potential PET-OMat"}, "ground_state": {"method": "r²SCAN", "program": "dft", "energy_above_hull_meV_per_atom": 37, "magnetic_order": "antiferromagnetic"}, "notes_on_the_results": {"notes": ["In the calculated order, spins are opposed in half of the V–V pairs at 3.14 Å and in none at 3.48 Å. The real crystal's pattern can be another.", "Spin–orbit coupling is added to the collinear state by second variation. In r²SCAN the spin moments within atomic spheres are V ±1.50 and ±1.43; Sb ±0.04 μB.", "The easiest direction is [0.16 1 0]. Spins along c cost 0.47 meV per magnetic atom more, and along [1 −0.16 0], the hardest, 0.58. The barrier between the first two is K = 1.67 MJ/m³, to within about 0.10 from the k-points and how they are summed. The order has less symmetry than the crystal, and these directions are for one of its domains.", "In meV per magnetic atom, the energy along c less that along [0.16 1 0] is made of +0.44 from spin–orbit coupling in second variation with smearing, +0.03 from removing the smearing and +0.00 from the dipolar fields between the atoms (without a sample's shape). Half the change in each element's spin–orbit energy is Ta +0.17, V +0.16, Sb +0.13. That splits what two elements cause together equally between them, and would add up to the first part if second order were exact.", "Orbital moments are means over a site's atoms, projected on orthogonalised (Löwdin) atomic orbitals, in second variation, and positive where parallel to the atom's spin.", "The dipolar part is summed over the spin density of the run without spin–orbit coupling. It leaves out each atom's field on itself, taking an atom to be all the points that lie nearest to it.", "In its projected form, r²SCAN sees the spin density only along the direction that is being tested, so a tilt of the spins away from that direction has no exchange field. Symmetry lets the spins cant when they lie along some of these directions. The projected form leaves out the energy of that canting, which can exceed the whole anisotropy, and reverse its sign.", "The finest k-mesh has 2,304 points. The directions' energies are summed on it by tetrahedra, which have no smearing but converge more slowly with the k-mesh. The density, the spin and orbital moments and the elements' shares have a Gaussian smearing of 0.1 eV. The PAW data and the cutoff, of 429 eV, are the defaults of the DFT code.", "The remaining notes are on the crystal's structure and ground state.", "In its magnetic order, a distortion strains the crystal by up to 1.3% and shifts atoms by up to 0.07 Å, which is averaged out in the structure that is given."]}, "run_times": {"this_property": ["r²SCAN single point (9 atoms, 288 k-points, spin-polarised): 35 s on 8 vCPUs (Intel Xeon).", "NumPy and SciPy, dipolar sum over the spin density: 4 s on 8 vCPUs (Intel Xeon).", "r²SCAN single point with force-theorem magnetic anisotropy, continued from the converged state (9 atoms, 288 k-points, 2,304-point k-mesh for the non-self-consistent bands, spin-polarised): 5.7 min on 8 vCPUs (Intel Xeon).", "Together these used 51 vCPU-minutes."]}}